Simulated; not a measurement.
{"formula": "Tl3RuBr7", "space_group": "P1", "property": "effective masses", "method": {"name": "r²SCAN+rVV10 without spin–orbit coupling or phonons, as the bare bands' conductivity masses, averaged over each edge's carriers at 300 K", "program": "The DFT code and BoltzTraP2 26.3.1", "known_error": "We have no test on magnets, whose masses depend strongly on the functional."}, "notes": ["A carrier's mass is the harmonic mean over directions.", "The distance to the next band is the least at one k-point, among the states within 0.1 eV of the edge.", "Spin–orbit coupling on its heavy atoms can change the masses markedly.", "The moments are held in their order, which a real crystal may have lost at 300 K. Another order, even of nearly the same energy, can halve or double a heavy mass.", "Values are capped at 50 mₑ. A heavier mass is only rough, and the interpolation's noise can make it far too light.", "The remaining notes are on the crystal's structure and ground state.", "Without a U, the gap in r²SCAN+rVV10 of a compound with moments on an open d shell can be several times too narrow.", "The magnetic orders were compared without spin–orbit coupling, which is strong on Ru, and can change which is lowest.", "r²SCAN+rVV10 can choose the wrong magnetic order, or give one to a crystal that really has none."], "caution": "Some of these results are doubtful; see the notes after them.", "values": {"electron_mass_mₑ": 2.1, "electron_masses_by_direction_mₑ": {"at 8° from b": 1.0, "at 17° from the normal to the bc plane": 2.2, "normal to the ab plane": "over 50"}, "electron_density_of_states_mass_mₑ": 2.5, "effective_density_of_conduction_states_at_300_K_per_cm3": 9.7e+19, "distance_to_the_next_conduction_band_of_its_spin_eV": 0.14, "hole_mass_mₑ": 3.0, "hole_masses_by_direction_mₑ": {"along [110]": 1.5, "at 10° from [1−10]": 2.9, "normal to the ab plane": "over 50"}, "hole_density_of_states_mass_mₑ": 4.3, "effective_density_of_valence_states_at_300_K_per_cm3": 2.3e+20, "distance_to_the_next_valence_band_of_its_spin_eV": 0.25}, "structure": {"cell": {"a": 6.113, "b": 7.085, "c": 8.24, "alpha": 78.08, "beta": 72.61, "gamma": 78.26}, "sites": [["Tl", "1a", 0, 0, 0], ["Tl", "1a", 0.0681, 0.8644, 0.552], ["Tl", "1a", 0.5278, 0.4087, 0.7702], ["Ru", "1a", 0.0347, 0.437, 0.2748], ["Br", "1a", 0.1002, 0.3541, 0.573], ["Br", "1a", 0.3228, 0.1478, 0.181], ["Br", "1a", 0.3391, 0.6377, 0.1753], ["Br", "1a", 0.5446, 0.9459, 0.7792], ["Br", "1a", 0.73, 0.2355, 0.3722], ["Br", "1a", 0.7447, 0.7257, 0.3707], ["Br", "1a", 0.9662, 0.5172, 0.9783]], "relaxed_in": "r²SCAN+rVV10", "starting_structure": "a calculated one from the Alexandria database"}, "ground_state": {"method": "r²SCAN+rVV10", "program": "dft", "energy_above_hull_meV_per_atom": 48, "magnetic_order": "antiferromagnetic"}, "notes_on_the_results": {"notes": ["Electrons: 1.02 mₑ at 8° from b, 2.25 at 17° from the normal to the bc plane and 1100 normal to the ab plane, with a harmonic mean of 2.10. Their density-of-states mass, with all bands and valleys, is 2.46 mₑ. At the edge's own wavevector, the next band of its spin lies 0.27 eV higher. Among the states within 0.1 eV of the edge, that vertical distance falls to about 0.14 eV.", "Holes: 1.54 mₑ along [110], 2.92 at 10° from [1−10] and 100 normal to the ab plane, with a harmonic mean of 2.99. Their density-of-states mass, with all bands and valleys, is 4.33 mₑ. At the edge's own wavevector, the next band of its spin lies 0.39 eV lower. Among the states within 0.1 eV of the edge, that vertical distance falls to about 0.25 eV.", "The gap of these bands, 0.18 eV, is well under HSE06's, 1.21, so their edges may be other states than the real ones, or have other shapes.", "The magnetic cell is twice as large as the crystal's primitive cell. That folds the bands, so the next band can be the same one, brought from another wavevector.", "The remaining notes are on the crystal's structure and ground state.", "The crystal's relaxation began in space group Cm with 11 atoms in the primitive cell, and didn't keep that symmetry."]}, "run_times": {"this_property": ["r²SCAN+rVV10 single point with band energies, 6 runs (22 atoms, 144 k-points, spin-polarised): from 4.4 min (bands at 1 k-point) to 11 min (bands at 288 k-points) on 16 vCPUs (Intel Xeon), summing to 44 min.", "BoltzTraP2, band interpolation and Boltzmann transport (22 atoms, 10 bands, 562 irreducible k-points): 8 s on 4 vCPUs (Intel Xeon).", "Together these used 12 vCPU-hours."]}}